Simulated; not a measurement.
{"formula": "Ta3S5", "space_group": "P1", "property": "surface energy and work function", "of": {"face": "(0 0 1)", "terminations": ["Ta, with S at 0.29 Å and S at 0.38 Å beneath it as cut", "S, with S at 0.16 Å, Ta at 0.43 Å and S at 0.95 Å beneath it as cut"]}, "method": {"name": "r²SCAN on a slab", "program": "dft", "known_error": "In our r²SCAN tests, work functions were 0.2 eV too low on average and up to 0.7 (37 faces of 16 crystals), and five elements' mean surface energies within 21% of measurement; compounds' are untested."}, "notes": ["The surface stress is rough: in our test on one face of a metal, it went from 0.8 to 1.9 N/m with the mesh and the thickness.", "The cut breaks 12.5 Ta–S (2.43 to 2.53 Å) and 11.0 Ta–Ta (3.29 to 3.36 Å) bonds per nm², for the two new faces together.", "The slab's two sides differ, so its energy and stress are their means, and any pair of numbers is in the order of the terminations.", "The slab is bare and stoichiometric. A learned potential (PET-OMat) chose its cut and starting positions, from which r²SCAN relaxed it, with its middle held. A reconstruction may have been missed, and no other thickness was tried.", "The values leave out spin–orbit coupling."], "caution": "Some of these results are doubtful; see the notes after them.", "structure": {"cell": {"a": 7.875, "b": 8.832, "c": 9.192, "alpha": 93.97, "beta": 95.14, "gamma": 113.4}, "sites": [["Ta", "1a", 0, 0, 0], ["Ta", "1a", 0.0306, 0.8968, 0.5038], ["Ta", "1a", 0.1412, 0.3086, 0.6042], ["Ta", "1a", 0.233, 0.7051, 0.703], ["Ta", "1a", 0.3391, 0.1039, 0.8016], ["Ta", "1a", 0.4346, 0.5026, 0.8957], ["Ta", "1a", 0.544, 0.908, 0.0031], ["Ta", "1a", 0.5924, 0.3949, 0.5974], ["Ta", "1a", 0.6381, 0.303, 0.1068], ["Ta", "1a", 0.7394, 0.7068, 0.2016], ["Ta", "1a", 0.8385, 0.1032, 0.3004], ["Ta", "1a", 0.9357, 0.5042, 0.4033], ["S", "1a", 0.0038, 0.0539, 0.7336], ["S", "1a", 0.0452, 0.9534, 0.249], ["S", "1a", 0.1065, 0.4529, 0.8319], ["S", "1a", 0.1321, 0.3565, 0.3424], ["S", "1a", 0.2078, 0.8539, 0.9343], ["S", "1a", 0.2295, 0.7528, 0.4433], ["S", "1a", 0.3038, 0.2536, 0.0315], ["S", "1a", 0.3251, 0.1427, 0.5354], ["S", "1a", 0.4119, 0.6562, 0.1267], ["S", "1a", 0.431, 0.5672, 0.6347], ["S", "1a", 0.5085, 0.0504, 0.2313], ["S", "1a", 0.5318, 0.9544, 0.7408], ["S", "1a", 0.6016, 0.4526, 0.3321], ["S", "1a", 0.6411, 0.354, 0.8483], ["S", "1a", 0.704, 0.8527, 0.4275], ["S", "1a", 0.7321, 0.7473, 0.9325], ["S", "1a", 0.8046, 0.2512, 0.5308], ["S", "1a", 0.8382, 0.1702, 0.0401], ["S", "1a", 0.8986, 0.6492, 0.6347], ["S", "1a", 0.933, 0.5556, 0.1444]], "relaxed_in": "r²SCAN", "starting_structure": "a guess, made by putting other elements into another crystal's structure, and relaxing or resizing it with learned potentials", "slab": {"atoms": 64, "thickness_A": 18.2, "surface_cell": {"a": 7.88, "b": 8.83, "gamma": 113.4}}}, "values": {"mean_surface_energy_J_per_m2": 1.13, "work_function_eV": [4.24, 5.08], "mean_tensile_surface_stress_averaged_over_directions_N_per_m": 0.1, "outer_atoms_move_out_from_slab_middle_A": [{"Ta": -0.49}, {"S": 0.2}]}, "ground_state": {"method": "r²SCAN", "program": "dft", "energy_above_hull_meV_per_atom": 0, "magnetic_order": "none"}, "notes_on_the_results": {"notes": ["Relaxing moves S atoms by up to 1.2 Å, so the values are of a face that has rearranged, and may no longer end as it was cut.", "Another cut of this face gives 1.09 J/m², as the mean of its two sides.", "The remaining notes are on the crystal's structure and ground state.", "The ground state's bands, in r²SCAN, touch or overlap only slightly, and that functional can close a real gap."]}, "run_times": {"this_property": ["The learned potential PET-OMat, first guess at the structure, which DFT may not use (32 atoms): 11 s on 4 vCPUs (AMD EPYC).", "The learned potential PET-OMat, screening and relaxations of candidate slabs, 4 runs: from 67 s (at most 112 atoms, 1 face) to 3.9 min (at most 112 atoms, 12 faces) on 16 vCPUs (AMD EPYC), summing to 9.7 min.", "r²SCAN relaxation in a fixed cell, 6 runs (64 atoms, cell with vacuum): from 2.7 min (25 k-points, 7 steps) to 5.2 min (20 k-points, 13 steps) on 16 vCPUs (AMD EPYC), summing to 24 min.", "r²SCAN single point, 9 runs: from 2.0 min to 3.0 min (both of those: 64 atoms, 35 k-points, cell with vacuum) on 16 vCPUs (AMD EPYC), summing to 22 min.", "Together these used 15 vCPU-hours.", "These runs were for 6 cuts of its faces together."]}}